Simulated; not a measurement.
{"formula": "Na3NpO4(OH)2·6H2O", "space_group": "C2/c", "property": "electric field gradients and quadrupole couplings", "method": {"name": "r²SCAN+rVV10", "program": "dft", "known_error": "In our tests on 74 crystals, 83 quadrupole couplings of various elements lay typically 10% from the measured ones, and within 25% four times in five, though small ones can be far off."}, "notes": ["The gradients are for atoms at rest. Vzz is the tensor's principal value of largest size. A coupling is the size of eQVzz/h, for the isotope's tabulated quadrupole moment Q (Stone, IAEA, INDC(NDS)-0833, 2021). A site's number counts its element's sites in the structure's order. The gradients are calculated with harder PAW data than usual, which can change the gradients at elements other than Np by about a tenth.", "Spin–orbit coupling is left out, which can move the gradients at and beside Np. In our tests it moved some heavy elements' by next to nothing, and Bi's in Bi₂Se₃ by over half.", "Our tests had no ²H. Where water or a CH₃, NH₃ or NH₄ group turns, a measured coupling is an average, and can be far smaller.", "The remaining notes are on the crystal's structure and ground state.", "Where empty 5f levels set the gap, that in r²SCAN+rVV10 can be far narrower than a hybrid functional's, and we haven't tested it against measurement.", "With spin–orbit coupling a gap in r²SCAN+rVV10 is usually too narrow, so it needn't be nearer the real one than the gap without."], "caution": "Some of these results are doubtful; see the notes after them.", "structure": {"cell": {"a": 12.942, "b": 8.737, "c": 10.919, "beta": 118.07}, "sites": [["Na", "4e", 0, 0.5818, 0.25], ["Na", "8f", 0.1286, 0.1599, 0.3843], ["Np", "4c", 0.25, 0.25, 0], ["O", "8f", 0.0622, 0.0438, 0.1682], ["O", "8f", 0.0962, 0.3795, 0.0048], ["O", "8f", 0.1329, 0.391, 0.272], ["O", "8f", 0.1551, 0.233, 0.8036], ["O", "8f", 0.1562, 0.3267, 0.5623], ["O", "8f", 0.1936, 0.0597, 0.0246], ["H", "8f", 0.0233, 0.333, 0.9903], ["H", "8f", 0.0832, 0.0598, 0.7065], ["H", "8f", 0.0996, 0.0546, 0.1092], ["H", "8f", 0.1349, 0.3827, 0.1833], ["H", "8f", 0.1311, 0.4354, 0.5436], ["H", "8f", 0.1672, 0.3019, 0.6552], ["H", "8f", 0.2035, 0.4463, 0.3361]], "relaxed_in": "r²SCAN+rVV10", "starting_structure": "a calculated one from the Materials Project"}, "values": {"sites": {"Na1": {"Vzz_1e21_V_per_m2": 0.78, "asymmetry": 0.06, "isotope": "23Na", "quadrupole_coupling_size_MHz": 1.96, "highest_NQR_line_MHz": 0.981}, "Na2": {"Vzz_1e21_V_per_m2": 1.16, "asymmetry": 0.14, "isotope": "23Na", "quadrupole_coupling_size_MHz": 2.92, "highest_NQR_line_MHz": 1.46}, "Np": {"Vzz_1e21_V_per_m2": -71.2, "asymmetry": 0.47, "Vzz_axis": "at 88° to its shortest bond (to O)"}, "O1": {"Vzz_1e21_V_per_m2": -13.9, "asymmetry": 0.79, "isotope": "17O", "quadrupole_coupling_size_MHz": 8.63, "highest_NQR_line_MHz": 2.36}, "O2": {"Vzz_1e21_V_per_m2": 11.7, "asymmetry": 0.17, "isotope": "17O", "quadrupole_coupling_size_MHz": 7.22, "highest_NQR_line_MHz": 2.15}, "O3": {"Vzz_1e21_V_per_m2": -13.0, "asymmetry": 0.84, "isotope": "17O", "quadrupole_coupling_size_MHz": 8.06, "highest_NQR_line_MHz": 2.19}, "O4": {"Vzz_1e21_V_per_m2": 3.9, "asymmetry": 0.54, "isotope": "17O", "quadrupole_coupling_size_MHz": 2.41, "highest_NQR_line_MHz": 0.689}, "O5": {"Vzz_1e21_V_per_m2": -11.9, "asymmetry": 0.95, "isotope": "17O", "quadrupole_coupling_size_MHz": 7.34, "highest_NQR_line_MHz": 1.96}, "O6": {"Vzz_1e21_V_per_m2": 3.86, "asymmetry": 0.87, "isotope": "17O", "quadrupole_coupling_size_MHz": 2.39, "highest_NQR_line_MHz": 0.646}, "H1": {"Vzz_1e21_V_per_m2": 4.04, "asymmetry": 0.01, "isotope": "2H", "quadrupole_coupling_size_MHz": 0.279, "highest_NQR_line_MHz": 0.21}, "H2": {"Vzz_1e21_V_per_m2": 3.42, "asymmetry": 0.14, "isotope": "2H", "quadrupole_coupling_size_MHz": 0.236, "highest_NQR_line_MHz": 0.185}, "H3": {"Vzz_1e21_V_per_m2": 3.55, "asymmetry": 0.14, "isotope": "2H", "quadrupole_coupling_size_MHz": 0.245, "highest_NQR_line_MHz": 0.193}, "H4": {"Vzz_1e21_V_per_m2": 3.17, "asymmetry": 0.14, "isotope": "2H", "quadrupole_coupling_size_MHz": 0.219, "highest_NQR_line_MHz": 0.172}, "H5": {"Vzz_1e21_V_per_m2": 2.79, "asymmetry": 0.12, "isotope": "2H", "quadrupole_coupling_size_MHz": 0.193, "highest_NQR_line_MHz": 0.151}, "H6": {"Vzz_1e21_V_per_m2": 3.37, "asymmetry": 0.11, "isotope": "2H", "quadrupole_coupling_size_MHz": 0.233, "highest_NQR_line_MHz": 0.181}, "H7": {"Vzz_1e21_V_per_m2": 3.44, "asymmetry": 0.11, "isotope": "2H", "quadrupole_coupling_size_MHz": 0.238, "highest_NQR_line_MHz": 0.185}}}, "ground_state": {"method": "r²SCAN+rVV10", "program": "dft", "energy_above_hull_meV_per_atom": 2, "magnetic_order": "none"}, "notes_on_the_results": {"notes": ["Where the asymmetry is near 1, Vzz's sign and axis say little."]}, "run_times": {"this_property": ["r²SCAN+rVV10 single point with electric field gradients (60 atoms, 75 k-points, 800 eV cutoff): 1.9 min on 16 vCPUs (AMD EPYC)."]}}